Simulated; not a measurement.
{"formula": "CsEuAsS3", "space_group": "P2_1/c", "property": "band gap and magnetic moments under pressure", "method": {"name": "r²SCAN+rVV10, from cells of slightly less and more volume with the shape and atoms relaxed, at 0 K", "program": "dft", "known_error": "In our tests of r²SCAN on nine mostly stiff crystals without moments, the gap's dE/d ln V was on average 1.0 eV from the measured one and its dE/dP 7 meV per GPa, though a soft crystal's error per GPa can be many times that, and those tests say nothing of a magnet's slopes."}, "notes": ["The remaining notes are on the crystal's structure and ground state.", "r²SCAN can make the volume of a compound of divalent Eu 5% too small.", "r²SCAN puts europium's filled 4f states too high, so the real gap may be much wider than r²SCAN's.", "r²SCAN+rVV10 can choose the wrong magnetic order, or give one to a crystal that really has none."], "caution": "Some of these results are doubtful; see the notes after them.", "values": {"gap_slope_with_pressure_meV_per_GPa": -39.8, "gap_slope_with_log_volume_eV": 1.02, "least_direct_gap_slope_with_log_volume_eV": 0.75, "log_moment_slope_with_log_volume": 0.01, "hydrostatic_bulk_modulus_GPa": 25.6}, "structure": {"cell": {"a": 9.391, "b": 8.35, "c": 8.78, "beta": 104.39}, "sites": [["Cs", "4e", 0.0907, 0.0735, 0.2234], ["Eu", "4e", 0.4388, 0.7199, 0.464], ["As", "4e", 0.2868, 0.0481, 0.6508], ["S", "4e", 0.1819, 0.6893, 0.0771], ["S", "4e", 0.2657, 0.0805, 0.898], ["S", "4e", 0.4697, 0.0219, 0.2845]], "relaxed_in": "r²SCAN+rVV10", "starting_structure": "a measured one from the Crystallography Open Database"}, "ground_state": {"method": "r²SCAN+rVV10", "program": "dft", "energy_above_hull_meV_per_atom": 12, "band_gap_eV": 0.45, "magnetic_order": "ferromagnetic", "kind_of_order_is_decided_in_this_method": false}, "notes_on_the_results": {"notes": ["With 2% less and more volume (steps of 0.02 in ln V), and the shape and atoms relaxed, in the same magnetic order, the pressure changes by +0.54 and −0.48 GPa, which is a bulk modulus of 25.6 GPa. Each 1% of volume changes a by 0.30%, b by 0.23% and c by 0.38%, and the angles too.", "The r²SCAN+rVV10 gap changes by −20 meV when squeezed and by +21 meV when stretched, so dE/d ln V is 1.02 eV and dE/dP is −39.8 meV per GPa.", "The least direct gap changes by −15 meV when squeezed and by +15 meV when stretched, so its dE/d ln V is 0.75 eV and its dE/dP is −29.3 meV per GPa.", "The integral of the spin density's size, which is 1.19 μB per atom, changes by −0.02% when squeezed and by +0.02% when stretched, so d ln m/d ln V is 0.01. The net moment doesn't change.", "A slope of under 1 eV in the volume is within the method's error, so even its sign is unsure.", "The remaining notes are on the crystal's structure and ground state.", "The magnetic order is undecided, since the lowest states are too close to rank with confidence."]}, "run_times": {"this_property": ["r²SCAN+rVV10 relaxation in a fixed cell, 9 runs (24 atoms, 60 k-points, spin-polarised): from 67 s (3 steps) to 2.4 min (6 steps) on 16 vCPUs (AMD EPYC), summing to 14 min.", "r²SCAN+rVV10 single point with band energies, 3 runs (24 atoms, 60 k-points, bands at 46 k-points, spin-polarised): 70 to 74 s each on 16 vCPUs (AMD EPYC), summing to 3.6 min.", "Together these used 4.6 vCPU-hours."]}}